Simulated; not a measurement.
{"formula": "C17H15BrN2O2", "space_group": "P-1", "property": "effective masses", "method": {"name": "r²SCAN+rVV10 without spin–orbit coupling or phonons, as the bare bands' conductivity masses, averaged over each edge's carriers at 300 K", "program": "The DFT code and BoltzTraP2 26.3.1"}, "notes": ["A carrier's mass is the harmonic mean over directions.", "The distance to the next band is the least at one k-point, among the states within 0.1 eV of the edge.", "A density-of-states mass gives the effective density of states at 300 K, and can lie under the conductivity mass where a band isn't parabolic.", "Values are capped at 50 mₑ. A heavier mass is only rough, and the interpolation's noise can make it far too light.", "The remaining notes are on the crystal's structure and ground state.", "In a crystal of molecules, the gap in r²SCAN+rVV10 was typically 35 to 45% narrower than by G₀W₀ in our tests."], "structure": {"cell": {"a": 5.641, "b": 10.525, "c": 13.668, "alpha": 69.24, "beta": 78.22, "gamma": 87.04}, "sites": [["C", "2i", -0.0182, 0.1311, 0.1043], ["C", "2i", 0.0362, 0.9478, 0.7076], ["C", "2i", 0.1435, 0.8803, 0.7941], ["C", "2i", 0.1494, 0.5179, 0.2607], ["C", "2i", 0.1728, 0.42, 0.213], ["C", "2i", 0.1898, 0.9935, 0.278], ["C", "2i", 0.2087, 0.0753, 0.088], ["C", "2i", 0.2544, 0.3172, 0.5532], ["C", "2i", 0.2999, 0.937, 0.3739], ["C", "2i", 0.3111, 0.0048, 0.1755], ["C", "2i", 0.346, 0.603, 0.2458], ["C", "2i", 0.3902, 0.4074, 0.1479], ["C", "2i", 0.388, 0.7057, 0.585], ["C", "2i", 0.4146, 0.5065, 0.8686], ["C", "2i", 0.4504, 0.7195, 0.3476], ["C", "2i", 0.4359, 0.2222, 0.5184], ["C", "2i", 0.4352, 0.4099, 0.8197], ["H", "2i", -0.0221, 0.5313, 0.3082], ["H", "2i", 0.0186, 0.3548, 0.2255], ["H", "2i", 0.1255, 0.9545, 0.6277], ["H", "2i", 0.0869, 0.2662, 0.605], ["H", "2i", 0.2159, 0.4044, 0.4864], ["H", "2i", 0.2363, 0.7704, 0.5968], ["H", "2i", 0.3188, 0.8344, 0.7831], ["H", "2i", 0.2451, 0.514, 0.9204], ["H", "2i", 0.3047, 0.0877, 0.0079], ["H", "2i", 0.3194, 0.6113, 0.5838], ["H", "2i", 0.2826, 0.3433, 0.8329], ["H", "2i", 0.3505, 0.1348, 0.5139], ["H", "2i", 0.4062, 0.3332, 0.1086], ["H", "2i", 0.4883, 0.9614, 0.1634], ["H", "2i", 0.4802, 0.6801, 0.6521], ["O", "2i", 0.2734, 0.9946, 0.4389], ["O", "2i", 0.3779, 0.3684, 0.6157], ["N", "2i", 0.3102, 0.7052, 0.2905], ["N", "2i", 0.441, 0.8229, 0.3898], ["Br", "2i", 0.1575, 0.7719, 0.0154]], "relaxed_in": "r²SCAN+rVV10", "starting_structure": "a measured one from the Crystallography Open Database"}, "values": {"electron_mass_mₑ": 25, "electron_masses_by_direction_mₑ": {"at 12° from c": 11, "at 13° from the normal to the bc plane": 42, "at 4° from the normal to the ac plane": "over 50"}, "electron_density_of_states_mass_mₑ": 13, "effective_density_of_conduction_states_at_300_K_per_cm3": 1.2e+21, "conduction_bottom_at": "Γ", "distance_to_the_next_conduction_band_eV": 0.05, "hole_mass_mₑ": 18, "hole_masses_by_direction_mₑ": {"at 3° from b": 7.5, "at 6° from a": 31, "normal to the ab plane": "over 50"}, "hole_density_of_states_mass_mₑ": 9.3, "effective_density_of_valence_states_at_300_K_per_cm3": 7.1e+20, "valence_top_at": "Γ", "distance_to_the_next_valence_band_eV": 0.07}, "ground_state": {"method": "r²SCAN+rVV10", "program": "dft", "energy_above_hull_meV_per_atom": 244, "magnetic_order": "none"}, "notes_on_the_results": {"notes": ["Electrons, whose edge lies at Γ: 11.1 mₑ at 12° from c, 42.0 at 13° from the normal to the bc plane and 120 at 4° from the normal to the ac plane, with a harmonic mean of 24.6. Their density-of-states mass, with all bands and valleys, is 12.9 mₑ. At the edge's own wavevector, the next band lies 0.13 eV higher. Among the states within 0.1 eV of the edge, that vertical distance falls to about 0.05 eV.", "Holes, whose edge lies at Γ: 7.46 mₑ at 3° from b, 31.1 at 6° from a and 290 normal to the ab plane, with a harmonic mean of 17.7. Their density-of-states mass, with all bands and valleys, is 9.25 mₑ. At the edge's own wavevector, the next band lies 0.12 eV lower. Among the states within 0.1 eV of the edge, that vertical distance falls to about 0.07 eV.", "The remaining notes are on the crystal's structure and ground state.", "Its volume ends 7% smaller than in the measured structure from which it began. The calculation leaves out thermal and zero-point expansion."], "on_the_method": {"known_error": "We have no test on crystals of molecules or on bands as narrow as its electrons' and holes', whose masses depend strongly on the functional, and whose real carriers often hop as small polarons."}}, "run_times": {"this_property": ["r²SCAN+rVV10 single point with band energies, 5 runs (74 atoms, 16 k-points): from 13 s (bands at 1 k-point) to 2.0 min (bands at 258 k-points) on 16 vCPUs, summing to 5.3 min.", "BoltzTraP2, band interpolation and Boltzmann transport (74 atoms, 4 bands, 273 irreducible k-points): 2 s on 4 vCPUs (AMD EPYC).", "Together these used 86 vCPU-minutes."]}}